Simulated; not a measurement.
{"formula": "Y4CuAg3", "space_group": "P4/mmm", "property": "plasma frequency and Fermi velocity", "method": {"name": "r²SCAN", "program": "The DFT code and BoltzTraP2 26.3.1", "known_error": "In our tests on 28 metals, its plasma frequencies missed the measured ones by 13% in the median and were mostly too high, most of all in the magnets Fe and FeSn, at 1.7 and 2.6 times the measured."}, "notes": ["BoltzTraP2 interpolated the bands from 128 irreducible k-points. The sums over the Fermi surface are at 300 K, without spin–orbit coupling. The plasma frequency is Drude's, unscreened. All electrons are taken to have one mean free path λ, which isn't calculated. Correlations that make electrons heavier are left out."], "values": {"plasma_frequency_eV": 4.75, "rms_fermi_velocity_1e5_m_per_s": 6.03, "resistivity_times_mean_free_path_1e-16_ohm_m2": 13.4, "lowest_plasma_frequency_eV": 4.47, "highest_plasma_frequency_eV": 4.88, "resistivity_times_mean_free_path_along_best_axis_1e-16_ohm_m2": 12.3, "resistivity_times_mean_free_path_along_worst_axis_1e-16_ohm_m2": 16.5}, "structure": {"cell": {"a": 3.58, "c": 14.402}, "sites": [["Y", "2g", 0, 0, 0.1163], ["Y", "2g", 0, 0, 0.3726], ["Cu", "1c", 0.5, 0.5, 0], ["Ag", "1d", 0.5, 0.5, 0.5], ["Ag", "2h", 0.5, 0.5, 0.2452]], "relaxed_in": "r²SCAN", "starting_structure": "a calculated one from the Alexandria database"}, "ground_state": {"method": "r²SCAN", "program": "dft", "energy_above_hull_meV_per_atom": 8, "magnetic_order": "none"}, "notes_on_the_results": {"notes": ["The plasma frequency is 4.88 eV in the ab plane and 4.47 along c, with a root mean square of 4.75. On their own k-mesh, these sums have 0.55 states per eV and atom at the Fermi level.", "The resistivity times λ is 12.3 × 10⁻¹⁶ Ω m² in the ab plane and 16.5 along c, with a harmonic mean of 13.4."]}, "run_times": {"this_property": ["r²SCAN single point with band energies, 2 runs (8 atoms, 256 k-points): 17 s (bands at 56 k-points) and 20 s (bands at 128 k-points) on 4 vCPUs (AMD EPYC).", "r²SCAN single point with band energies (8 atoms, 256 k-points, bands at 320 k-points): 13 s on 16 vCPUs (AMD EPYC).", "BoltzTraP2, band interpolation and Boltzmann transport, 2 runs (8 atoms, 8 bands): 7 s (56 irreducible k-points) and 8 s (128 irreducible k-points) on 4 vCPUs (AMD EPYC).", "Together these used 6.9 vCPU-minutes."]}}